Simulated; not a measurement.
{"formula": "KSr3Br7", "space_group": "Cmcm", "property": "band gap", "method": {"name": "HSE06, without phonons or spin–orbit coupling, but for the values that name the coupling", "program": "dft", "known_error": "In our tests on ten ionic halides to which it gave 4 to 6 eV, HSE06 was 1.1 to 2.6 eV narrower than the measured band gap."}, "values": {"band_gap_eV": 4.96, "gap_type": "direct", "valence_top_at": "Γ", "conduction_bottom_at": "Γ", "least_direct_gap_eV": 4.96, "band_gap_with_spin_orbit_eV": 4.91}, "structure": {"cell": {"a": 10.826, "b": 14.676, "c": 10.011}, "sites": [["K", "4a", 0, 0, 0], ["Sr", "4b", 0, 0.5, 0], ["Sr", "8g", 0.2288, 0.2374, 0.25], ["Br", "4c", 0, 0.1225, 0.25], ["Br", "4c", 0, 0.3765, 0.25], ["Br", "4c", 0, 0.6471, 0.25], ["Br", "16h", 0.2466, 0.1243, 0.5185]], "relaxed_in": "r²SCAN+rVV10", "starting_structure": "a guess, made by putting other elements into a known structure and scaling its cell"}, "ground_state": {"method": "r²SCAN+rVV10", "program": "dft", "energy_above_hull_meV_per_atom": 84, "band_gap_eV": 4.28, "magnetic_order": "none"}, "notes_on_the_results": {"notes": ["The gap with spin–orbit coupling is HSE06's, less the 0.05 eV that the coupling takes from the gap in r²SCAN on this structure."]}, "run_times": {"this_property": ["HSE06 single point (22 atoms, 8 k-points): 66 s on 32 vCPUs (Intel Xeon).", "r²SCAN single point, 2 runs (22 atoms): 25 s (16 k-points) and 32 s (48 k-points) on 4 vCPUs (Intel Xeon).", "r²SCAN single point with band energies (22 atoms, 16 k-points, bands at 36 k-points): 28 s on 16 vCPUs (AMD EPYC).", "r²SCAN single point with band energies (22 atoms, 16 k-points, bands at 4 k-points): 43 s on 4 vCPUs (Intel Xeon).", "r²SCAN+SOC single point with band energies (22 atoms, 16 k-points, with a search for the band edges): 32 min on 16 vCPUs (Intel Xeon).", "Together these used 9.4 vCPU-hours.", "Of these, the runs added for a study of the band edges with spin–orbit coupling used 8.9 vCPU-hours."]}}